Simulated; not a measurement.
{"formula": "Y4N2S3", "space_group": "C2/m", "property": "refractive index and optical absorption", "method": {"name": "r²SCAN by independent particles, moved to HSE06's gap, without excitons, local fields, phonons or spin–orbit coupling", "program": "dft", "known_error": "In our tests on 54 crystals with direct gaps over 1.2 eV, it missed the refractive index measured below the gap by 3% on average, while Abbe numbers were about a quarter too high, and absorption near the edge was often only half the measured."}, "notes": ["The onsets share the error of HSE06's gap. In our tests on 150 semiconductors to which it gave 1 to 4 eV, HSE06 missed the measured gap by 0.3 eV on average, and was up to about 1 eV too narrow in ionic ones.", "Coordinates of k are in the reciprocal axes of the conventional cell.", "The remaining notes are on the crystal's structure and ground state.", "The gap in r²SCAN is typically 20 to 30% too narrow, by our tests."], "caution": "The crystal's structure or ground state is in some doubt; see the notes after the results.", "values": {"refractive_index_at_long_wavelengths": 2.38, "electronic_permittivity": 5.64, "refractive_index_at_589_nm": 2.5, "refractive_index_at_589_nm_by_polarisation": {"perpendicular to the ab plane": 2.48, "along a": 2.51, "along b": 2.52}, "birefringence_at_long_wavelengths": 0.037, "birefringence_at_589_nm": 0.047, "abbe_number": null, "onset_of_direct_absorption_at_1_per_μm_eV": 3.28, "onset_above_band_gap_eV": 0.93, "onset_of_direct_absorption_at_10_per_μm_eV": 3.61, "direct_absorption_at_589_nm_per_μm": 0, "efficiency_of_an_ideal_solar_cell_0.5_μm_thick_by_direct_absorption_percent": 4.1}, "structure": {"cell": {"a": 12.925, "b": 3.832, "c": 9.854, "beta": 128.43}, "sites": [["Y", "4i", 0.2401, 0, 0.3518], ["Y", "4i", 0.437, 0, 0.1461], ["N", "4i", 0.3566, 0, 0.6388], ["S", "2a", 0, 0, 0], ["S", "4i", 0.1734, 0, 0.7833]], "relaxed_in": "r²SCAN", "starting_structure": "a calculated one from the Materials Project"}, "ground_state": {"method": "r²SCAN", "program": "dft", "energy_above_hull_meV_per_atom": 0, "magnetic_order": "none"}, "notes_on_the_results": {"notes": ["Every transition is moved up by 0.60 eV, which makes the least direct gap 2.39 eV, as in HSE06. The band gap in HSE06 is 2.34 eV, and without phonons nothing is absorbed between the two.", "The transition across r²SCAN's least direct gap, at the zone-boundary point k = (1, 0, −0.5), is weak: its Kane energy 2|p|²/m is 0.11 eV, as a mean over polarisations. The first transition at that point whose mean Kane energy is 1 eV or more lies 1.60 eV higher.", "Direct absorption that is under 1 per μm, but can still matter in a thick piece, begins at the least direct gap of 2.39 eV.", "Some polarisation reaches 1 per μm at 3.26 eV, and at 3.60 eV all of them do, a spread of 0.35 eV. The first polarisation lies at 25° from c and the last at 58° from c, 83° apart.", "Up to 9 eV, the mean ε₂, smoothed, has peaks of 8.3 at 5.8 eV and 7.7 at 6.6 eV.", "The mean index rises by 0.1106 from 656 to 486 nm, for an Abbe number of 13.6, which doesn't count, since the crystal absorbs at or near those wavelengths.", "Sunlight (AM1.5G) offers 8.3 mA/cm² above the band gap of 2.34 eV, of which a film 500 nm thick on a mirror, with no reflection at its front, absorbs 2.2. With only the radiative loss of a perfect absorber with that gap, a film's efficiency would be 4.1%.", "The remaining notes are on the crystal's structure and ground state.", "Learned potentials relaxed some other structures of this formula and put them higher, and DFT didn't calculate them, so one may still be lower."]}, "run_times": {"this_property": ["HSE06 single point with band energies (9 atoms, 60 k-points, bands at 3 k-points): 15 s on 16 vCPUs (Intel Xeon).", "r²SCAN single point with independent-particle optics, 2 runs (9 atoms, 108 k-points): 13 s (1 k-point for the optics, 36 empty bands) and 2.4 min (57 empty bands) on 4 vCPUs (AMD EPYC).", "Together these used 14 vCPU-minutes."]}}